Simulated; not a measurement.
{"formula": "La6BiS4", "space_group": "Cmcm", "property": "magnetic moments under pressure", "method": {"name": "r²SCAN+rVV10, from cells of slightly less and more volume with the shape and atoms relaxed, at 0 K", "program": "dft", "known_error": "In our tests of r²SCAN on three strongly magnetic metals, the net moment's fall with pressure was within 12% of the measured one in two of them, but three times too small in YFe₂, and in 29 crystals whose d ln m/d ln V was 1 or more, another meta-GGA found no magnetic order in half, and typically differed by a factor of two in the rest."}, "notes": ["The values leave out spin–orbit coupling."], "caution": "The crystal's structure or ground state is in some doubt; see the notes after the results.", "values": {"log_moment_slope_with_log_volume": 0.56, "hydrostatic_bulk_modulus_GPa": 70.9}, "structure": {"cell": {"a": 4.262, "b": 13.676, "c": 21.302}, "sites": [["La", "4a", 0, 0, 0], ["La", "4c", 0, 0.1576, 0.25], ["La", "8f", 0, 0.2693, 0.586], ["La", "8f", 0, 0.4596, 0.1568], ["Bi", "4c", 0, 0.8387, 0.25], ["S", "8f", 0, 0.0947, 0.1218], ["S", "8f", 0, 0.3611, 0.0376]], "relaxed_in": "r²SCAN+rVV10", "starting_structure": "a calculated one from the Alexandria database"}, "ground_state": {"method": "r²SCAN+rVV10", "program": "dft", "energy_above_hull_meV_per_atom": 45, "magnetic_order": "antiferromagnetic"}, "notes_on_the_results": {"notes": ["With 2% less and more volume (steps of 0.02 in ln V), and the shape and atoms relaxed, in the same magnetic order, the pressure changes by +1.48 and −1.36 GPa, which is a bulk modulus of 70.9 GPa. Each 1% of volume changes a by 0.29%, b by 0.39% and c by 0.32%.", "The integral of the spin density's size, which is 0.13 μB per atom, changes by −1.14% when squeezed and by +1.10% when stretched, so d ln m/d ln V is 0.56.", "The remaining notes are on the crystal's structure and ground state.", "Only some starts reach its moments, and DFT often gives such a metal moments that the real one lacks, so this one's may not be real."]}, "run_times": {"this_property": ["r²SCAN+rVV10 relaxation in a fixed cell, 6 runs (44 atoms, 72 k-points, spin-polarised): from 2.7 min to 7.9 min (both of those: 4 steps) on 16 vCPUs, summing to 31 min."]}}